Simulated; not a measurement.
{"formula": "NaCoCrSe3", "space_group": "P2_1/m", "property": "magnetic ground state among collinear orders", "method": {"name": "r²SCAN", "program": "dft", "known_error": "On metals of V to Ni other than oxides and halides in our tests, it told rightly whether a magnet has a net moment or is an antiferromagnet in 82 of 96, made strong magnets' net moments 14% too large on average, and gave moments to 13 of 22 that have no magnetic order. Its competing phases and elements may have used any of our builds. Put on one zero, their energies agreed within 0.13 meV per atom in nine of ten, but about one magnetic run in fifty ended in another state."}, "notes": ["The moments are spins alone, and a site's is that within a sphere whose radius is about 0.4 of its atom's shortest bond.", "A label such as Se1 counts that element's sites, in the structure's order.", "The polarisation is averaged over about 0.1 eV.", "Moments that are too large can reverse the polarisation's sign, as they do in iron.", "In our tests r²SCAN made most magnetic metals' net moments too large, a few by over half. A weak moment can be several times too large, and even a large one may not be real.", "Without a U, r²SCAN can turn an insulating sulfide or selenide with moments into a metal, as r²SCAN did GaV₄S₈ in our tests, though most such metals had no gap in HSE06 either."], "caution": "Some of these results are doubtful; see the notes after them.", "structure": {"cell": {"a": 7.974, "b": 3.694, "c": 8.95, "beta": 108.34}, "sites": [["Na", "2e", 0.2109, 0.25, 0.2398], ["Co", "2e", 0.0755, 0.25, 0.5883], ["Cr", "2e", 0.6728, 0.25, 0.1566], ["Se", "2e", 0.1098, 0.25, 0.86], ["Se", "2e", 0.5498, 0.25, 0.8584], ["Se", "2e", 0.7521, 0.25, 0.461]], "relaxed_in": "r²SCAN", "starting_structure": "a calculated one from the Alexandria database"}, "values": {"magnetic_order": "ferrimagnetic", "kind_of_order_is_decided_in_this_method": false, "net_moment_μB_per_formula_unit": 0.08, "magnetisation_T": 0.008, "site_moments_μB": {"Co": -2.27, "Cr": 2.87, "Se1": -0.14, "Se2": -0.16, "Se3": -0.18}, "spin_polarisation_at_fermi_level_percent": 53, "list_of_orders": [{"order": "spins opposed in none of the Co–Co pairs at 2.48 Å, all of the Co–Cr pairs at 3.13 Å and none at 6.82 Å", "energy_meV_per_magnetic_atom": -131}, {"order": "the ground state's order (spins opposed in none of the Co–Co pairs at 2.48 Å, all of the Co–Cr pairs at 3.13 Å and all at 6.82 Å)", "energy_meV_per_magnetic_atom": -131}, {"order": "spins opposed in half of the Co–Co pairs at 2.48 Å, half of the Co–Cr pairs at 3.13 Å and all at 6.82 Å", "energy_meV_per_magnetic_atom": -53}, {"order": "spins opposed in all of the Co–Co pairs at 2.48 Å, all of the Co–Cr pairs at 3.13 Å and none at 6.82 Å", "energy_meV_per_magnetic_atom": -22}, {"order": "parallel spins", "energy_meV_per_magnetic_atom": 0}]}, "ground_state": {"method": "r²SCAN", "program": "dft", "energy_above_hull_meV_per_atom": 49}, "notes_on_the_results": {"notes": ["Another order lies about as low in the rougher runs, and the net moment is small, so the kind of order isn't decided.", "By their coarse meshes of k-points, the list's energies can be several meV off.", "Spins are parallel out to 2.48 Å, and opposed in all of the Co–Cr pairs at 3.13 Å and in none of the Co–Co pairs at 3.69 Å.", "This is the lowest state found from 34 collinear starts. The list's distances and energies, per Co or Cr atom, are from rougher runs with fewer k-points, on one structure close to the final one. With the two compared states relaxed and with the full k-points, this state lies 119 meV per Co or Cr atom below parallel spins. The order that is lowest in the list ends 0.5 meV per Co or Cr atom above this one. The list leaves out further states, from −0.3 up.", "It isn't a half-metal: the minority spin has a gap of 1.44 eV, but the Fermi level lies 0.19 eV below it."]}}